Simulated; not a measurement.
{"formula": "YCrBr6", "space_group": "C2", "property": "effective masses", "method": {"name": "r²SCAN+U+rVV10 without spin–orbit coupling or phonons, as the bare bands' conductivity masses, averaged over each edge's carriers at 300 K", "program": "The DFT code and BoltzTraP2 26.3.1"}, "notes": ["The layers lie in the ab plane.", "A carrier's mass is the harmonic mean over directions.", "The distance to the next band is the least at one k-point, among the states within 0.1 eV of the edge.", "A density-of-states mass is that of one band with both spins which would hold as many carriers.", "The moments are held in their order, which a real crystal may have lost at 300 K. Another order, even of nearly the same energy, can halve or double a heavy mass.", "These masses can depend strongly on the U, and with the same U two codes differed by a quarter in one of our tests. Real carriers in such a crystal may hop as small polarons, which are left out.", "Coordinates of k are in the reciprocal axes of the conventional cell.", "The remaining notes are on the crystal's structure and ground state.", "In our tests on five chlorides and bromides, the gap in r²SCAN with a U was up to 1.5 eV too narrow.", "r²SCAN+U+rVV10 can choose the wrong magnetic order, or give one to a crystal that really has none."], "caution": "Some of these results are doubtful; see the notes after them.", "values": {"electron_mass_mₑ": 3.0, "electron_masses_by_direction_mₑ": {"at 7° from [101]": 1.4, "along b": 4.7, "at 6° from [10−1]": 20}, "electron_mass_within_layers_mₑ": 4.7, "electron_density_of_states_mass_mₑ": 3.2, "effective_density_of_conduction_states_at_300_K_per_cm3": 1.4e+20, "conduction_bottom_at": "zone-boundary point k = (0, 1, 0.5)", "distance_to_the_next_conduction_band_of_its_spin_eV": 0.07, "distance_to_the_conduction_bottom_of_the_other_spin_eV": 1.41, "hole_mass_mₑ": 2.6, "hole_masses_by_direction_mₑ": {"at 2° from [101]": 1.1, "along b": 4.3, "along [10−1]": 24}, "hole_mass_within_layers_mₑ": 3.8, "hole_density_of_states_mass_mₑ": 2.9, "effective_density_of_valence_states_at_300_K_per_cm3": 1.2e+20, "valence_top_at": "zone-boundary point k = (0, 1, 0)", "distance_to_the_next_valence_band_of_its_spin_eV": 0.06, "distance_to_the_valence_top_of_the_other_spin_eV": 0.08}, "structure": {"cell": {"a": 6.716, "b": 11.621, "c": 6.613, "beta": 109.57}, "sites": [["Y", "2a", 0, 0, 0], ["Cr", "2a", 0, 0.3326, 0], ["Br", "4c", 0.2266, 0.3319, 0.763], ["Br", "4c", 0.2297, 0.1809, 0.2448], ["Br", "4c", 0.2309, 0.4848, 0.2418]], "relaxed_in": "r²SCAN+U+rVV10 (U = 1 eV on Cr)", "starting_structure": "a calculated one from the Open Quantum Materials Database"}, "ground_state": {"method": "r²SCAN+U+rVV10", "program": "dft", "energy_above_hull_meV_per_atom": 22, "magnetic_order": "ferromagnetic", "kind_of_order_is_decided_in_this_method": false}, "notes_on_the_results": {"notes": ["The remaining notes are on the crystal's structure and ground state.", "The magnetic order is undecided, since the lowest states are too close to rank with confidence.", "The gap depends on the order: in r²SCAN+U+rVV10 and on the same k-points, another state, with opposed spins and no net moment, has a gap that is 0.20 eV wider."], "on_the_method": {"known_error": "We have no test on magnets or on bands as narrow as its electrons', whose masses depend strongly on the functional and the U, and whose real carriers often hop as small polarons."}}, "run_times": {"this_property": ["r²SCAN+U+rVV10 single point with band energies, 5 runs (8 atoms, 192 k-points, spin-polarised): from 19 s (bands at 76 k-points) to 76 s (bands at 320 k-points) on 16 vCPUs, summing to 2.9 min.", "BoltzTraP2, band interpolation and Boltzmann transport (8 atoms, 11 bands, 398 irreducible k-points): 9 s on 4 vCPUs (AMD EPYC).", "Together these used 47 vCPU-minutes."]}}